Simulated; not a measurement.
{"formula": "Y2FePtC", "space_group": "P4/mmm", "property": "plasma frequency and Fermi velocity", "method": {"name": "r²SCAN", "program": "The DFT code and BoltzTraP2 26.3.1", "known_error": "In our tests on 28 metals, its plasma frequencies missed the measured ones by 13% in the median and were mostly too high, most of all in the magnets Fe and FeSn, at 1.7 and 2.6 times the measured."}, "notes": ["BoltzTraP2 interpolated the bands from 280 irreducible k-points. The sums over the Fermi surface are at 300 K, without spin–orbit coupling. The plasma frequency is Drude's, unscreened. All electrons are taken to have one mean free path λ, which isn't calculated. Correlations that make electrons heavier are left out.", "These are the figures of the magnetic order that is given, and can change much with that order.", "The remaining notes are on the crystal's structure and ground state.", "r²SCAN puts the magnetic metals Cr, Fe and Co too low in energy beside many of their compounds, so one that has been made can seem unstable, most of all where that element is among its competing phases.", "r²SCAN can give a metal moments that are too large, or that the real one lacks, and can choose the wrong order."], "values": {"plasma_frequency_eV": 3.56, "rms_fermi_velocity_1e5_m_per_s": 4.19, "resistivity_times_mean_free_path_1e-16_ohm_m2": 18.0, "lowest_plasma_frequency_eV": 2.9, "highest_plasma_frequency_eV": 4.6, "resistivity_times_mean_free_path_along_best_axis_1e-16_ohm_m2": 13.1, "resistivity_times_mean_free_path_along_worst_axis_1e-16_ohm_m2": 22.3}, "structure": {"cell": {"a": 4.935, "c": 3.685}, "sites": [["Y", "2e", 0, 0.5, 0.5], ["Fe", "1a", 0, 0, 0], ["Pt", "1c", 0.5, 0.5, 0], ["C", "1b", 0, 0, 0.5]], "relaxed_in": "r²SCAN", "starting_structure": "a calculated one from the Alexandria database"}, "ground_state": {"method": "r²SCAN", "program": "dft", "energy_above_hull_meV_per_atom": 62, "magnetic_order": "antiferromagnetic"}, "notes_on_the_results": {"notes": ["The plasma frequency is 2.90 eV in the ab plane and 4.60 along c, with a root mean square of 3.56. On their own k-mesh, these sums have 0.50 states per eV and atom at the Fermi level.", "The resistivity times λ is 22.3 × 10⁻¹⁶ Ω m² in the ab plane and 13.1 along c, with a harmonic mean of 18.0."]}, "run_times": {"this_property": ["r²SCAN single point with band energies, 5 runs (10 atoms, 490 k-points, spin-polarised): from 13 s (bands at 50 k-points) to 33 s (bands at 280 k-points) on 16 vCPUs, summing to 1.7 min.", "BoltzTraP2, band interpolation and Boltzmann transport, 3 runs (10 atoms, 14 bands): from 5 s (280 irreducible k-points) to 6 s (126 irreducible k-points) on 4 vCPUs (AMD EPYC), summing to 17 s.", "Together these used 29 vCPU-minutes."]}}